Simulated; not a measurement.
{"formula": "Pb2ZrTiO6", "space_group": "R3m", "property": "point defect", "of": {"defect": "Y on Ti's site"}, "method": {"name": "r²SCAN supercell at one k-point, searched from several starting structures in PBEsol, corrected for its size, and set against HSE06's band edges", "program": "VASP 6.6.1, with our DFT code for the band edges and the permittivity, and pydefect 0.10.1 for the correction", "known_error": "Twenty-four acceptors' levels were 0.26 eV from measured ones on average, and mostly too deep; formation energies were 0.5 eV off for Schottky and Frenkel pairs, nearly all in halides, and a like calculation of neutral oxygen vacancies was 0.8 eV off."}, "notes": ["Charges from +1 to −1 were calculated, in a supercell of 60 atoms whose images lie 10.0 Å apart. There, at one mean-value k-point, away from Γ, VASP relaxed 15 defect structures with PBEsol, and then, with r²SCAN, the best at each charge that the defect held. A relaxation stops, often at its first step in the second functional, once it is predicted to gain under 4 meV more in the first or 8 meV in the second, and that gain is counted. One that runs out of steps may have up to 50 meV left. The size correction (after Kumagai and Oba) uses a static permittivity of 30 to 171 by axis.", "The band edges are HSE06's, by our DFT code, 3.9 eV apart. Aligned by the mean electrostatic potential, HSE06's valence-band top lies 0.43 eV below r²SCAN's, and its conduction-band bottom 0.46 eV above r²SCAN's, whose gap is 2.99 eV with the supercell's settings. These values leave out spin–orbit coupling, which narrows the ground state's gap by 0.04 eV. Unless it is said below, a deep level stays put while those edges move, so its depth changes by that edge's shift.", "Only the nearest neighbours are listed, so longer bonds may be left out.", "The remaining notes are on the crystal's structure and ground state.", "In a wide-gap oxide of Ti, V, Nb, Ta, Mo or W, the gap in r²SCAN is typically 0 to 15% below the measured edge of absorption, by our tests."], "caution": "Some of these results are doubtful; see the notes after them.", "structure": {"cell": {"a": 5.735, "c": 14.245}, "sites": [["Pb", "3a", 0, 0, 0], ["Pb", "3a", 0, 0, 0.4975], ["Zr", "3a", 0, 0, 0.7296], ["Ti", "3a", 0, 0, 0.2297], ["O", "9b", 0.1667, 0.8333, 0.2936], ["O", "9b", 0.1768, 0.8232, 0.7987]], "relaxed_in": "r²SCAN", "starting_structure": "a calculated one from the Materials Project"}, "values": {"stable_charges": null, "transition_levels": null, "formation_energy_with_fermi_level_at_valence_band_top_eV": null, "formation_energy_with_fermi_level_in_mid_gap_eV": null}, "ground_state": {"method": "r²SCAN", "program": "our DFT code", "energy_above_hull_meV_per_atom": 31, "magnetic_order": "none"}, "notes_on_the_results": {"notes": ["The defect's levels aren't settled, since at a charge of +1 the whole cell rearranged. Started from the same rearrangement, the perfect supercell gains nothing that matters in PBEsol, so the rearrangement is the defect's own, and reaches too far for this cell.", "The study goes on without counting those runs of the defect, so none of the numbers below is settled. As the Fermi level rises through the gap, the defect's charge goes from 0 to −1. (0/−1) lies 0.19 eV above the valence-band top and 3.69 eV below the conduction-band bottom. At a charge of 0 the hole has a wide orbital made of the band's own states, so that hole's energy is counted from the valence-band top, and moves with it from r²SCAN to HSE06.", "At a charge of −1, it has 6 O at 2.14 to 2.22 Å, where Ti had 6 O at 1.89 to 2.09 Å. At a charge of 0, with one unpaired electron and 45% of the atoms' spin on one Pb and three O, it has 6 O at 2.17 to 2.26 Å, where Ti had 6 O at 1.89 to 2.09 Å.", "Formation energy, not settled: 0.84 eV with the Fermi level in mid-gap (2.59 eV at the valence-band top and −1.10 eV at the conduction-band bottom), under the conditions of growth that favour the defect most, with chemical potentials, counted from the elements at 0 K, of −8.30 eV for Y and −8.02 eV for Ti, in equilibrium with O₂ gas at 1000 K and 1 bar, solid PbO from the Materials Project, solid ZrO₂ from the Materials Project, solid PbTiO₃ from the Materials Project and solid Y₂Zr₄O₁₁ from our own calculations. Where the energy is below zero, the defect would form until it had moved the Fermi level. These energies put the crystal 31 meV per atom above its competing phases of other formulas, so it is taken as level with them, which narrows the chemical potentials' range or fixes them.", "At a charge of 0 the defect can capture an electron from the conduction-band bottom, which frees 3.69 eV. Its luminescence isn't settled, since its levels aren't, so these numbers are only for information. The atoms then move, by 7.7 amu^½ Å in mass-weighted distance, and give 0.20 eV to phonons, so the emission peaks at 3.49 eV. Of that relaxation, 0.19 eV is the correction for the cell's size, mostly for the ions' polarisation beyond it. The motion and its forces are only those within the cell. They relax too little within the cell for the phonons' energy to be told from noise, but by a classical estimate the band is 0.24 eV wide at half its height at 300 K. The two states' parabolas cross 15.5 eV up, which is the classical barrier to capture without light. Any error in HSE06's gap passes into these energies.", "At a charge of +1 at least one starting structure didn't settle, or rearranged the whole cell, and is left out. Not every starting structure settled in the search for a distortion that traps a hole at a charge of −1, so a lower state at a charge of 0 may have been missed.", "These further numbers aren't settled. Another state at a charge of +1 isn't counted, since the whole cell rearranged. If it is counted, then by r²SCAN's own states, at +1, 0 and −1, (+1/−1) lies 0.83 eV above the valence-band top. At a charge of 0 the search for a trapped hole found one that is bound by 0.62 eV, but without the hole that structure relaxes in PBEsol to 0.36 eV below the counted one at −1. The distortion that traps the hole costs 0.62 eV, so that its light would peak at 2.65 eV.", "No functional gave this defect settled charges or levels, so there are none to compare.", "The remaining notes are on the crystal's structure and ground state.", "Another structure of this formula, one from the Materials Project in space group P4mm, lies 10 meV per atom below the crystal."]}, "run_times": {"this_property": ["Our DFT code, r²SCAN single point (10 atoms, 4×4×4 k-mesh): 6 s on 4 vCPUs (AMD EPYC).", "Our DFT code, HSE06 single point with band energies (10 atoms, 50 k-points, bands at 3 k-points): 34 s on 16 vCPUs (AMD EPYC).", "Our DFT code, r²SCAN single point with band energies (10 atoms, 5×5×5 k-mesh, bands at 4 k-points): 7 s on 4 vCPUs (AMD EPYC).", "Our DFT code, r²SCAN DFPT Γ-point phonons, permittivity and Born charges with their ground state (10 atoms, 4×4×4 k-mesh, further k-points of its own for the field's response): 17 s on 16 vCPUs (AMD EPYC).", "Our DFT code, r²SCAN DFPT Γ-point phonons with their ground state (10 atoms, 320 k-points): 36 s on 16 vCPUs (AMD EPYC).", "pydefect, finite-size charge corrections, 22 runs: 2 to 4 s each on 4 vCPUs, summing to 49 s.", "Its runs, timed or not, include those on the perfect crystal, and any on an element, but not those behind its hull of competing phases."]}}